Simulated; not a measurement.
{"formula": "Nd3AgSiS7", "space_group": "P6_3", "property": "dielectric response", "method": {"name": "r²SCAN perturbation theory, at 0 K", "program": "our DFT code", "known_error": "In our tests against measurements, in r²SCAN, electronic permittivities over 5, in transition metals' compounds, were typically 16% too high (12 crystals), and static ones under 20 in those compounds were 13% off (10, mostly measured at room temperature), but no tested crystal had 4f in the core without being an oxide."}, "notes": ["The indices and the reflectance, at normal incidence, hold well below the gap and above the vibrations, and the polarisability is by Clausius and Mossotti's relation. A single permittivity is a mean over directions, and the single index and the reflectance follow from the mean electronic permittivity. The principal indices are listed lowest first, and the birefringence is their spread.", "Tensors have x along a and y in the plane of a and b, and a Born tensor is that of the atom at its site's listed position, with a row for each direction of the field. An element's sites are numbered in the structure's order.", "The listed frequencies are harmonic, at Γ and transverse, with each degenerate set given once. Stability away from Γ wasn't calculated.", "The static permittivity is for a cell that keeps its shape, so it leaves out any part from a piezoelectric strain.", "The remaining notes are on the crystal's structure and ground state.", "Nd is calculated as trivalent, with its 4f electrons held in the core, so their moment and levels are left out. Its PAW file is pslibrary's, regenerated with an added f projector that was set by agreement with VASP.", "r²SCAN puts Cu's and Ag's filled d levels too high, so such a compound's gap is typically 0.6 to 1.1 eV too narrow, and can close."], "values": {"static_permittivity": 14.8, "electronic_permittivity": 6.76, "ionic_permittivity": 8.07, "refractive_index": 2.6, "principal_refractive_indices": [2.579, 2.61, 2.61], "birefringence": 0.031, "reflectance_below_the_gap": 0.197, "electronic_polarisability_Å3_per_formula_unit": 41.7, "static_permittivity_tensor": [[14.7, 0, 0], [0, 14.7, 0], [0, 0, 15.1]], "electronic_permittivity_tensor": [[6.81, 0, 0], [0, 6.81, 0], [0, 0, 6.65]], "born_charges_e": [{"site": "Ag", "mean": 0.51, "tensor": [[0.44, -0.01, 0], [0.01, 0.44, 0], [0, 0, 0.64]]}, {"site": "Nd", "mean": 4.09, "tensor": [[3.5, -0.14, 0.33], [-0.06, 4.75, 0.57], [0.24, 0.16, 4.03]]}, {"site": "Si", "mean": 2.95, "tensor": [[2.73, 0.21, 0], [-0.21, 2.73, 0], [0, 0, 3.4]]}, {"site": "S1", "mean": -2.1, "tensor": [[-1.82, -0.05, 0], [0.05, -1.82, 0], [0, 0, -2.66]]}, {"site": "S2", "mean": -2.4, "tensor": [[-2.72, -0.19, 0.06], [-0.29, -1.65, -0.12], [-0.05, -0.12, -2.82]]}, {"site": "S3", "mean": -2.15, "tensor": [[-2.57, 0.13, 0], [0.25, -2.2, -0.26], [0.11, -0.19, -1.67]]}], "infrared_active_frequencies_cm-1": [37, 55, 76, 90, 115, 133, 138, 151, 168, 171, 192, 197, 208, 230, 236, 283, 284, 304, 313, 394, 492, 547], "permittivity_that_each_adds": [0.1, 0.15, 0.07, 0.14, 0.01, 0.13, 2.52, 0.07, 1.35, 0.36, 0.38, 0.77, 0.69, 0.01, 0.63, 0.06, 0.16, 0.06, 0.01, 0.0, 0.27, 0.13], "other_optical_frequencies_cm-1": [79, 86, 89, 90, 94, 107, 123, 132, 145, 164, 176, 201, 211, 223, 229, 232, 248, 274, 284, 301, 310, 393, 509, 552], "highest_polar_longitudinal_frequency_cm-1": 565}, "structure": {"cell": {"a": 10.33, "c": 5.756}, "sites": [["Ag", "2a", 0, 0, 0], ["Nd", "6c", 0.1228, 0.3598, 0.4626], ["Si", "2b", "1/3", "2/3", 0.8732], ["S", "2b", "1/3", "2/3", 0.2383], ["S", "6c", 0.09, 0.2673, 0.9762], ["S", "6c", 0.1163, 0.5915, 0.7289]], "relaxed_in": "r²SCAN", "starting_structure": "a calculated one from the Materials Project"}, "ground_state": {"method": "r²SCAN", "program": "our DFT code", "energy_above_hull_meV_per_atom": 0, "magnetic_order_without_4f_moments": "none"}, "notes_on_the_results": {"notes": ["Of the 8.07 that the ions add to the mean permittivity, 2.52 comes from the vibration at 138 cm⁻¹ (kinetic energy 49% S, 35% Nd and 15% Si), 1.35 from that at 168 cm⁻¹ (72% S and 25% Nd) and 0.77 from that at 197 cm⁻¹ (83% S and 17% Nd). The lowest vibration that adds 0.1 or more is at 37 cm⁻¹ (84% Ag and 12% Nd), and adds 0.10. The polar vibrations' mean frequency, weighted by what each adds and taken over inverse squares, is 139 cm⁻¹.", "The lowest optical vibration's kinetic energy is 84% Ag and 12% Nd, and the highest one's 63% Si and 37% S."]}, "run_times": {"this_property": ["Our DFT code, r²SCAN DFPT Γ-point phonons, permittivity and Born charges with their ground state (24 atoms, 45 k-points, 288-point k-mesh for the field's response in a reduced basis): 22 min on 16 vCPUs (AMD EPYC)."]}}